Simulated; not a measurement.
{"formula": "ThAu2Si2", "space_group": "I4/mmm", "property": "plasma frequency and Fermi velocity", "method": {"name": "r²SCAN", "program": "The DFT code and BoltzTraP2 26.3.1", "known_error": "In our tests on 28 metals, its plasma frequencies missed the measured ones by 13% in the median and were mostly too high, most of all in the magnets Fe and FeSn, at 1.7 and 2.6 times the measured."}, "notes": ["BoltzTraP2 interpolated the bands from 1224 irreducible k-points. The sums over the Fermi surface are at 300 K, without spin–orbit coupling. The plasma frequency is Drude's, unscreened. All electrons are taken to have one mean free path λ, which isn't calculated. Correlations that make electrons heavier are left out."], "values": {"plasma_frequency_eV": 4.25, "rms_fermi_velocity_1e5_m_per_s": 6.84, "resistivity_times_mean_free_path_1e-16_ohm_m2": 19.4, "lowest_plasma_frequency_eV": 3.55, "highest_plasma_frequency_eV": 4.56, "resistivity_times_mean_free_path_along_best_axis_1e-16_ohm_m2": 17.0, "resistivity_times_mean_free_path_along_worst_axis_1e-16_ohm_m2": 26.8}, "structure": {"cell": {"a": 4.355, "c": 10.098}, "sites": [["Th", "2a", 0, 0, 0], ["Au", "4d", 0, 0.5, 0.25], ["Si", "4e", 0, 0, 0.3855]], "relaxed_in": "r²SCAN", "starting_structure": "a calculated one from the Materials Project"}, "ground_state": {"method": "r²SCAN", "program": "dft", "energy_above_hull_meV_per_atom": 2, "magnetic_order": "none"}, "notes_on_the_results": {"notes": ["The plasma frequency is 4.56 eV in the ab plane and 3.55 along c, with a root mean square of 4.25. On their own k-mesh, these sums have 0.28 states per eV and atom at the Fermi level.", "The resistivity times λ is 17.0 × 10⁻¹⁶ Ω m² in the ab plane and 26.8 along c, with a harmonic mean of 19.4."]}, "run_times": {"this_property": ["r²SCAN single point with band energies, 5 runs (5 atoms, 512 k-points): from 9 s (bands at 89 k-points) to 25 s (bands at 320 k-points) on 4 vCPUs (AMD EPYC), summing to 84 s.", "r²SCAN single point with band energies, 2 runs (5 atoms, 512 k-points): 12 s (bands at 525 k-points) and 14 s (bands at 1,224 k-points) on 16 vCPUs (AMD EPYC).", "BoltzTraP2, band interpolation and Boltzmann transport, 4 runs (5 atoms, 4 bands): from 8 s (180 irreducible k-points) to 18 s (1,224 irreducible k-points) on 4 vCPUs (AMD EPYC), summing to 51 s.", "Together these used 16 vCPU-minutes."]}}